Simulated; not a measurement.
{"formula": "K2SrBe2F8", "space_group": "R-3m", "property": "band gap", "method": {"name": "HSE06, without phonons or spin–orbit coupling, but for the values that name the coupling", "program": "dft"}, "notes": ["Coordinates of k are in the reciprocal axes of the conventional cell."], "values": {"band_gap_eV": 9.69, "gap_type": "indirect", "valence_top_at": "zone-boundary point k = (0, 0, 1.5)", "conduction_bottom_at": "Γ", "least_direct_gap_eV": 9.76, "least_direct_gap_at": "Γ", "band_gap_with_spin_orbit_eV": 9.68}, "structure": {"cell": {"a": 5.368, "c": 20.433}, "sites": [["K", "6c", 0, 0, 0.2016], ["Sr", "3a", 0, 0, 0], ["Be", "6c", 0, 0, 0.4024], ["F", "6c", 0, 0, 0.327], ["F", "18h", 0.1576, 0.8424, 0.573]], "relaxed_in": "r²SCAN", "starting_structure": "a calculated one from the Materials Project"}, "ground_state": {"method": "r²SCAN", "program": "dft", "energy_above_hull_meV_per_atom": 0, "band_gap_eV": 8.36, "magnetic_order": "none"}, "notes_on_the_results": {"notes": ["The gap with spin–orbit coupling is HSE06's, less the 0.01 eV that the coupling takes from the gap in r²SCAN on this structure."], "on_the_method": {"known_error": "In our tests on 19 halides to which it gave over 6 eV, HSE06 was 2 eV narrower than the measured gap on average."}}, "run_times": {"this_property": ["HSE06 single point with band energies (13 atoms, 36 k-points, bands at 2 k-points): 11 s on 16 vCPUs (AMD EPYC).", "r²SCAN+SOC single point with band energies (13 atoms, 108 k-points, with a search for the band edges over many further k-points): 5 s on 16 vCPUs (AMD EPYC).", "Together these used 4.3 vCPU-minutes.", "Of these, the runs added for a study of the band edges with spin–orbit coupling (methods run: r²SCAN+SOC) used 80 vCPU-seconds.", "A calculation may also rest on runs that weren't added for it."]}}